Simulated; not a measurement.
{"formula": "Ca2Si9B36C", "space_group": "Cm", "property": "electric field gradients and quadrupole couplings", "method": {"name": "r²SCAN", "program": "dft", "known_error": "In our tests on 74 crystals, 83 quadrupole couplings of various elements lay typically 10% from the measured ones, and within 25% four times in five, though small ones can be far off."}, "notes": ["The gradients are for atoms at rest. Vzz is the tensor's principal value of largest size. A coupling is the size of eQVzz/h, for the isotope's tabulated quadrupole moment Q (Stone, IAEA, INDC(NDS)-0833, 2021). A site's number counts its element's sites in the structure's order."], "caution": "Some of these results are doubtful; see the notes after them.", "values": {"sites": {"Ca": {"Vzz_1e21_V_per_m2": 2.09, "asymmetry": 0.54, "isotope": "43Ca", "quadrupole_coupling_size_MHz": 2.06, "highest_NQR_line_MHz": 0.429}, "Si1": {"Vzz_1e21_V_per_m2": 3.77, "asymmetry": 0.44}, "Si2": {"Vzz_1e21_V_per_m2": 0.64, "asymmetry": 0.11}, "Si3": {"Vzz_1e21_V_per_m2": 0.87, "asymmetry": 0.03}, "Si4": {"Vzz_1e21_V_per_m2": 3.6, "asymmetry": 0.45}, "Si5": {"Vzz_1e21_V_per_m2": -3.36, "asymmetry": 0.66}, "Si6": {"Vzz_1e21_V_per_m2": -3.89, "asymmetry": 0.92}, "Si7": {"Vzz_1e21_V_per_m2": -3.84, "asymmetry": 0.91}, "B1": {"Vzz_1e21_V_per_m2": -0.55, "asymmetry": 0.13, "Vzz_axis": "at 60° to its shortest bond (to B)", "isotope": "11B", "quadrupole_coupling_size_MHz": 0.541, "highest_NQR_line_MHz": 0.271}, "B2": {"Vzz_1e21_V_per_m2": -0.93, "asymmetry": 0.13, "Vzz_axis": "at 46° to its shortest bond (to B)", "isotope": "11B", "quadrupole_coupling_size_MHz": 0.913, "highest_NQR_line_MHz": 0.458}, "B3": {"Vzz_1e21_V_per_m2": -0.85, "asymmetry": 0.38, "Vzz_axis": "towards a neighbouring C", "isotope": "11B", "quadrupole_coupling_size_MHz": 0.831, "highest_NQR_line_MHz": 0.426}, "B4": {"Vzz_1e21_V_per_m2": 0.63, "asymmetry": 0.61, "Vzz_axis": "along b", "isotope": "11B", "quadrupole_coupling_size_MHz": 0.614, "highest_NQR_line_MHz": 0.326}, "B5": {"Vzz_1e21_V_per_m2": 0.34, "asymmetry": 0.57, "Vzz_axis": "at 50° to its shortest bond (to B)", "isotope": "11B", "quadrupole_coupling_size_MHz": 0.338, "highest_NQR_line_MHz": 0.178}, "B6": {"Vzz_1e21_V_per_m2": -1.56, "asymmetry": 0.18, "Vzz_axis": "along b (towards a neighbouring B)", "isotope": "11B", "quadrupole_coupling_size_MHz": 1.53, "highest_NQR_line_MHz": 0.767}, "B7": {"Vzz_1e21_V_per_m2": -0.96, "asymmetry": 0.19, "Vzz_axis": "towards a neighbouring B", "isotope": "11B", "quadrupole_coupling_size_MHz": 0.942, "highest_NQR_line_MHz": 0.474}, "B8": {"Vzz_1e21_V_per_m2": 0.54, "asymmetry": 0.94, "Vzz_axis": "at 89° to its shortest bond (to B)", "isotope": "11B", "quadrupole_coupling_size_MHz": 0.53, "highest_NQR_line_MHz": 0.301}, "B9": {"Vzz_1e21_V_per_m2": -0.55, "asymmetry": 0.49, "Vzz_axis": "at 53° to its shortest bond (to B)", "isotope": "11B", "quadrupole_coupling_size_MHz": 0.539, "highest_NQR_line_MHz": 0.28}, "B10": {"Vzz_1e21_V_per_m2": -0.58, "asymmetry": 0.91, "Vzz_axis": "at 72° to its shortest bond (to B)", "isotope": "11B", "quadrupole_coupling_size_MHz": 0.567, "highest_NQR_line_MHz": 0.32}, "B11": {"Vzz_1e21_V_per_m2": -1.07, "asymmetry": 0.2, "Vzz_axis": "towards a neighbouring B", "isotope": "11B", "quadrupole_coupling_size_MHz": 1.06, "highest_NQR_line_MHz": 0.531}, "B12": {"Vzz_1e21_V_per_m2": -0.44, "asymmetry": 0.91, "Vzz_axis": "at 52° to its shortest bond (to B)", "isotope": "11B", "quadrupole_coupling_size_MHz": 0.431, "highest_NQR_line_MHz": 0.243}, "B13": {"Vzz_1e21_V_per_m2": 0.55, "asymmetry": 0.8, "Vzz_axis": "at 72° to its shortest bond (to B)", "isotope": "11B", "quadrupole_coupling_size_MHz": 0.539, "highest_NQR_line_MHz": 0.297}, "B14": {"Vzz_1e21_V_per_m2": -1.25, "asymmetry": 0.25, "Vzz_axis": "towards a neighbouring B", "isotope": "11B", "quadrupole_coupling_size_MHz": 1.23, "highest_NQR_line_MHz": 0.62}, "B15": {"Vzz_1e21_V_per_m2": -0.53, "asymmetry": 0.83, "Vzz_axis": "at 55° to its shortest bond (to B)", "isotope": "11B", "quadrupole_coupling_size_MHz": 0.516, "highest_NQR_line_MHz": 0.286}, "B16": {"Vzz_1e21_V_per_m2": -0.69, "asymmetry": 0.77, "Vzz_axis": "towards a neighbouring C", "isotope": "11B", "quadrupole_coupling_size_MHz": 0.673, "highest_NQR_line_MHz": 0.368}, "B17": {"Vzz_1e21_V_per_m2": -0.58, "asymmetry": 0.16, "Vzz_axis": "at 59° to its shortest bond (to B)", "isotope": "11B", "quadrupole_coupling_size_MHz": 0.573, "highest_NQR_line_MHz": 0.288}, "B18": {"Vzz_1e21_V_per_m2": -1.14, "asymmetry": 0.23, "Vzz_axis": "towards a neighbouring B", "isotope": "11B", "quadrupole_coupling_size_MHz": 1.12, "highest_NQR_line_MHz": 0.566}, "B19": {"Vzz_1e21_V_per_m2": -1.4, "asymmetry": 0.21, "Vzz_axis": "along b (towards a neighbouring B)", "isotope": "11B", "quadrupole_coupling_size_MHz": 1.37, "highest_NQR_line_MHz": 0.692}, "B20": {"Vzz_1e21_V_per_m2": 0.46, "asymmetry": 0.42, "Vzz_axis": "at 78° to its shortest bond (to B)", "isotope": "11B", "quadrupole_coupling_size_MHz": 0.456, "highest_NQR_line_MHz": 0.234}, "C": {"Vzz_1e21_V_per_m2": -1.23, "asymmetry": 0.14}}}, "structure": {"cell": {"a": 12.484, "b": 10.083, "c": 8.013, "beta": 105.21}, "sites": [["Ca", "4b", -0.0003, 0.2507, 0.0001], ["Si", "2a", 0.0123, 0, 0.8413], ["Si", "2a", 0.1797, 0, 0.071], ["Si", "2a", 0.3216, 0, 0.9285], ["Si", "2a", 0.4866, 0, 0.1627], ["Si", "2a", 0.7066, 0, 0.5454], ["Si", "4b", 0.2108, 0.1933, 0.2467], ["Si", "4b", 0.2871, 0.1941, 0.7553], ["B", "2a", 0.6274, 0, 0.0666], ["B", "2a", 0.7433, 0, 0.7999], ["B", "2a", 0.7664, 0, 0.2238], ["B", "2a", 0.8753, 0, 0.9453], ["B", "4b", 0.0096, 0.1518, 0.6739], ["B", "4b", 0.037, 0.084, 0.4781], ["B", "4b", 0.0524, 0.3228, 0.6992], ["B", "4b", 0.0892, 0.2145, 0.375], ["B", "4b", 0.0952, 0.3537, 0.507], ["B", "4b", 0.1289, 0.2002, 0.6075], ["B", "4b", 0.1409, 0.4097, 0.8757], ["B", "4b", 0.2168, 0.3572, 0.0907], ["B", "4b", 0.2844, 0.3552, 0.92], ["B", "4b", 0.3608, 0.4097, 0.1295], ["B", "4b", 0.3676, 0.2062, 0.3942], ["B", "4b", 0.3971, 0.3687, 0.4848], ["B", "4b", 0.4066, 0.2203, 0.6238], ["B", "4b", 0.4458, 0.3252, 0.3002], ["B", "4b", 0.4607, 0.0863, 0.5212], ["B", "4b", 0.4848, 0.1558, 0.324], ["C", "2a", 0.816, 0, 0.4347]], "relaxed_in": "r²SCAN", "starting_structure": "a guess, made by putting other elements into another crystal's structure, and relaxing or resizing it with learned potentials"}, "ground_state": {"method": "r²SCAN", "program": "dft", "energy_above_hull_meV_per_atom": 21, "magnetic_order": "none"}, "notes_on_the_results": {"notes": ["By Löwdin's projections, B14's p orbital along the axis of Vzz holds 0.92 electrons, and the two across it 0.73 each on average; B19's p orbital along the axis of Vzz holds 0.92 electrons, and the two across it 0.69 each on average; B6's p orbital along the axis of Vzz holds 0.93 electrons, and the two across it 0.70 each on average. These counts move charge from anions to cations, so they compare only between sites with like neighbours, and to about 0.03 electron. In our tests such counts followed large changes of a gradient, but not always those of about 10%.", "At Ca, Si1, Si2, Si3, Si4, Si5, Si6, Si7 and C, a coarser mesh of k-points may change the gradient by up to a quarter, or by 0.04 × 10²¹ V/m² where it is small.", "Where the asymmetry is near 1, Vzz's sign and axis say little.", "The remaining notes are on the crystal's structure and ground state.", "The ground state's Fermi level lies about 0.3 eV below a gap of about 2.2 eV, with 2 holes between them for every 48 atoms. A functional without exact exchange, or a high symmetry, can spread out a carrier that the real crystal traps."]}, "run_times": {"this_property": ["r²SCAN single point with electric field gradients, 2 runs (48 atoms): 34 s (5×5×5 k-mesh) and 44 s (245 k-points) on 16 vCPUs (AMD EPYC).", "r²SCAN single point (48 atoms, 192 k-points): 81 s on 16 vCPUs (AMD EPYC).", "Together these used 42 vCPU-minutes."]}}